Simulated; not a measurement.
{"formula": "RuP2", "space_group": "Pnnm", "property": "point defect", "of": {"defect": "N on P's site"}, "method": {"name": "HSE06 supercell at one k-point, with the atoms held where r²SCAN left them after a search in PBEsol, and corrected for its size", "program": "VASP 6.6.1, with our DFT code for the band gap and the permittivities, our DFT code for the step to the valence-band top, and pydefect 0.10.1 for the correction", "known_error": "This sort of defect wasn't checked systematically, but donors' levels deeper than 0.1 eV were 0.3 eV from measured ones on average, and anion vacancies' 0.5 eV. Any check of this hybrid's levels against measurement, here or in the notes, used r²SCAN's step from the supercell's highest filled level to the valence-band top. None was repeated with the hybrid's own step, which is used here. That step is calculated in our DFT code, and is taken to be the same in VASP."}, "notes": ["Charges from +2 to −2 were calculated, in a supercell of 48 atoms whose images lie 9.7 Å apart. There, at one mean-value k-point, away from Γ, VASP relaxed 15 defect structures with PBEsol, and then, with r²SCAN, the best at each charge that the defect held. A relaxation stops, often at its first step in the second functional, once it is predicted to gain under 4 meV more in the first or 8 meV in the second, and that gain is counted. One that runs out of steps may have up to 50 meV left. The size correction (after Kumagai and Oba) uses a static permittivity of 26 to 33 by axis.", "This method has missed carriers that trap themselves on low-spin Co in its oxides, so it may miss one on Ru here, and a level near a band edge may in truth be deeper.", "An electron that might trap itself beside it wasn't sought. Only the nearest neighbours are listed, so longer bonds may be left out."], "structure": {"cell": {"a": 5.116, "b": 5.902, "c": 2.896}, "sites": [["Ru", "2a", 0, 0, 0], ["P", "4g", 0.1628, 0.3736, 0]], "relaxed_in": "r²SCAN", "starting_structure": "a measured one from the Crystallography Open Database"}, "values": {"host_band_gap_eV": 1.06, "stable_charges": [0], "transition_levels": []}, "ground_state": {"method": "r²SCAN", "program": "our DFT code", "energy_above_hull_meV_per_atom": 0, "magnetic_order": "none"}, "notes_on_the_results": {"notes": ["VASP then ran HSE06 on three of the defect's structures and on the perfect cell, with the atoms held. Those are the states that were stable in r²SCAN or might become so, and the hybrid hasn't tested any other charge. The valence-band top is the perfect cell's highest level, moved by HSE06's own step from its k-point to the true top, and the gap of 1.1 eV is HSE06's by our DFT code. The step from the perfect cell's highest filled level to the valence-band top is 0.56 eV, by two HSE06 runs in our DFT code on r²SCAN's structures: the perfect supercell at its one k-point, and the crystal's own cell on a k-mesh. Having only one k-point shifts that level, usually downwards through the exact exchange, and counting the step from it cancels that error.", "The defect is neutral at every Fermi level, with no level found in the gap. No positive state was found to be stable in the gap (though the crossing (+1/0) lies only 0.20 eV inside the valence band). No negative state was found to be stable in the gap.", "Counting from the valence-band top, the study from r²SCAN's energies, in the same gap, has (+1/0) at 0.09 eV. Not all of that study's levels are settled.", "At a charge of 0, it has 1 P at 1.77 Å and 3 Ru at 2.24 to 2.51 Å, where P had 1 P at 2.24 Å and 3 Ru at 2.37 Å.", "The remaining notes are on the crystal's structure and ground state.", "At its size, the gap in r²SCAN is typically 20 to 40% too narrow, by our tests, and can be under half the real one."]}, "run_times": {"this_property": ["Our DFT code, r²SCAN single point (6 atoms, 108 k-points): 4 s on 4 vCPUs (AMD EPYC).", "Our DFT code, HSE06 single point with band energies (6 atoms, 250 k-points, bands at 5 k-points): 52 s on 16 vCPUs (AMD EPYC).", "Our DFT code, r²SCAN single point with band energies (6 atoms, 250 k-points, bands at 4 k-points): 5 s on 4 vCPUs (AMD EPYC).", "Our DFT code, r²SCAN DFPT Γ-point phonons, permittivity and Born charges with their ground state (6 atoms, 270 k-points, further k-points of its own for the field's response): 18 s on 16 vCPUs (AMD EPYC).", "pydefect, finite-size charge corrections, 25 runs: 2 to 5 s each on 4 vCPUs, summing to 75 s.", "Our DFT code, HSE06 single point of the perfect supercell for the step to the valence-band top (48 atoms, 1 k-point): 20 s on 16 vCPUs (Intel Xeon).", "Our DFT code, HSE06 single point with band edges for the step to the valence-band top (6 atoms, 225 k-points): 19 s on 16 vCPUs (Intel Xeon).", "Its runs, timed or not, include those on the perfect crystal, and the semilocal search for the defect's structures."]}}